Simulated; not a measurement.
{"formula": "P", "space_group": "Cmce", "property": "electron–phonon coupling and superconductivity", "method": {"name": "An attempt at harmonic phonons and their coupling to the electrons by linear response in r²SCAN, without spin–orbit coupling", "program": "dft", "known_error": "In our tests on 39 superconductors it gave 0.3 to 5.5 times the measured transition temperature, and typically 1.3 times, on 20 its λ was typically 1.5 times the value inferred from experiment, and a few metals that hardly superconduct, or don't, got transitions of up to 12 K."}, "notes": ["The run wasn't on the structure given, but on the one to which it relaxes again in r²SCAN without dispersion forces."], "caution": "The crystal's structure or ground state is in some doubt; see the notes after the results.", "structure": {"cell": {"a": 3.302, "b": 10.695, "c": 4.467}, "sites": [["P", "8f", 0, 0.0991, 0.0851]], "relaxed_in": "r²SCAN+rVV10", "starting_structure": "a measured one from the Crystallography Open Database"}, "values": {"electron_phonon_coupling_lambda": null, "superconducting_temperature_K": null}, "ground_state": {"method": "r²SCAN+rVV10", "program": "dft", "energy_above_hull_meV_per_atom": 0, "magnetic_order": "none"}, "notes_on_the_results": {"notes": ["No value is given. On its mesh of k-points, and without spin–orbit coupling, r²SCAN gives it a gap of about 0.2 eV, so the linear response wasn't started. The crystal may be a semiconductor, or a semimetal whose small pockets that mesh misses.", "The remaining notes are on the crystal's structure and ground state.", "The ground state's bands, in r²SCAN+rVV10, touch or overlap only slightly, and that functional can close a real gap."]}, "run_times": {"this_property": ["r²SCAN single point (4 atoms, 144 k-points): 2 s on 4 vCPUs (AMD EPYC).", "r²SCAN relaxation, 2 runs (4 atoms, 480 k-points): 15 s (2 steps) and 16 s (6 steps) on 4 vCPUs.", "Together these used 2.2 vCPU-minutes."]}}